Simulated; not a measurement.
{"formula": "ScO", "space_group": "Pmmn", "property": "surface energy and work function", "of": {"face": "(0 0 1)", "termination": "O, with Sc at 0.68 Å beneath it as cut"}, "method": {"name": "r²SCAN on a slab", "program": "dft", "known_error": "In our r²SCAN tests, work functions were 0.2 eV too low on average and up to 0.7 (37 faces of 16 crystals), and five elements' mean surface energies within 21% of measurement; compounds' are untested."}, "notes": ["The surface stress is rough: in our test on one face of a metal, it went from 0.8 to 1.9 N/m with the mesh and the thickness.", "The cut breaks 34.1 Sc–Sc (3.35 to 3.52 Å) and 11.4 Sc–O (2.06 Å) bonds per nm², for the two new faces together.", "The slab is bare and stoichiometric. A learned potential (PET-OMat) chose its cut and starting positions, from which r²SCAN relaxed it. A reconstruction may have been missed, and no other thickness was tried."], "structure": {"origin_choice": 2, "cell": {"a": 3.446, "b": 10.207, "c": 4.911}, "sites": [["Sc", "2a", 0.25, 0.25, 0.1835], ["Sc", "4e", 0.25, 0.5732, 0.273], ["O", "2b", 0.25, 0.75, 0.0457], ["O", "4e", 0.25, 0.1079, 0.49]], "relaxed_in": "r²SCAN", "starting_structure": "a calculated one from the Alexandria database", "slab": {"atoms": 72, "thickness_A": 14.7, "surface_cell": {"a": 6.89, "b": 10.21, "gamma": 90.0}}}, "values": {"surface_energy_J_per_m2": 1.6, "work_function_eV": 4.07, "tensile_surface_stress_averaged_over_directions_N_per_m": -1.3, "outer_atoms_move_out_from_slab_middle_A": {"O": -0.18}}, "ground_state": {"method": "r²SCAN", "program": "dft", "energy_above_hull_meV_per_atom": 76, "magnetic_order": "none"}, "notes_on_the_results": {"notes": ["Relaxing doubles the face's cell."]}, "run_times": {"this_property": ["The learned potential PET-OMat, first guess at the structure, which DFT may not use (12 atoms): 10 s on 4 vCPUs (Intel Xeon).", "The learned potential PET-OMat, screening and relaxations of candidate slabs, 3 runs (at most 112 atoms): from 42 s (1 face) to 5.6 min (13 faces) on 16 vCPUs, summing to 8.8 min.", "r²SCAN relaxation in a fixed cell (48 atoms, 28 k-points, cell with vacuum, 9 steps): 76 s on 16 vCPUs (AMD EPYC).", "r²SCAN single point, 2 runs: 17 s (12 atoms, 1,380 k-points) and 46 s (48 atoms, 60 k-points, cell with vacuum) on 16 vCPUs (AMD EPYC).", "r²SCAN single point (12 atoms, 1,232 k-points): 64 s on 4 vCPUs (Intel Xeon Platinum 8259CL).", "r²SCAN relaxation in a fixed cell (24 atoms, 88 k-points, cell with vacuum, 6 steps): 2.1 min on 4 vCPUs (Intel Xeon 6975P-C).", "r²SCAN relaxation in a fixed cell, 2 runs (cell with vacuum): 1.7 min (48 atoms, 44 k-points, 8 steps) and 1.9 min (72 atoms, 24 k-points, 7 steps) on 16 vCPUs (AMD EPYC).", "r²SCAN single point (24 atoms, 176 k-points, cell with vacuum): 83 s on 4 vCPUs (AMD EPYC 9R45).", "r²SCAN single point, 4 runs: from 32 s (24 atoms, 672 k-points) to 1.8 min (72 atoms, 48 k-points, cell with vacuum) on 16 vCPUs (AMD EPYC), summing to 4.2 min.", "Together these used 5.4 vCPU-hours.", "These runs were for 4 cuts of its faces together."]}}